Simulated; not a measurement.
{"formula": "AgBr", "space_group": "Fm-3m", "property": "the elastic constants, and the bulk, shear and Young's moduli, in a hybrid", "method": {"name": "small strains in a hybrid, starting from the crystal as relaxed in B3LYP", "program": "dft", "run_in": "B3LYP", "as_run": ["The DFT code strained the relaxed crystal in B3LYP. Its stresses are corrected for a coarse k-mesh by runs of r²SCAN."], "in_general": "The crystal is strained slightly along each independent direction, in the hybrid that relaxed it and its own magnetic order. Each cell's atoms are relaxed on a coarse k-mesh, and r²SCAN's change of stress on a fine one corrects for that, except in a magnetic or correlated insulator, or where a strain nearly closes r²SCAN's gap. The moduli are Hill's means at 0 K. The DFT code relaxes the crystal and each strained cell's atoms, and gives the stresses. Our own scripts combine them and fit the constants."}, "notes": ["The DFT code strained the relaxed crystal in B3LYP. Its stresses are corrected for a coarse k-mesh by runs of r²SCAN."], "values": {"bulk_modulus_in_GPa": 33, "shear_modulus_in_GPa": 8, "Young's_modulus_in_GPa": 23}, "structure": {"cell": {"a": 5.966}, "sites": [["Ag", "4a", 0, 0, 0], ["Br", "4b", 0.5, 0.5, 0.5]], "relaxed_in": "B3LYP", "starting_structure": "a measured one from the Crystallography Open Database"}, "notes_on_the_results": {"notes": ["Elastic constants in GPa (atoms relaxed under strains of about 1%): C₁₁ = 41.7, C₁₂ = 28.8, C₄₄ = 9.4.", "A polycrystal, by Hill's mean: bulk modulus 33.1 GPa, shear modulus 8.1 GPa, Young's modulus 22.5 GPa, Poisson's ratio 0.39.", "Held at the hybrid's lattice and not its own, and with its atoms relaxed, r²SCAN gives a bulk modulus of 27.1 GPa and a shear modulus of 6.4 GPa."]}, "run_times": {"this_calculation": ["r²SCAN relaxation in a fixed cell for the elastic constants, 3 runs (2 atoms, 7×7×7 k-mesh, 1 step): 2 to 4 s each on 4 vCPUs (Intel Xeon), summing to 10 s.", "B3LYP relaxation in a fixed cell for the elastic constants, 2 runs (2 atoms, 5×5×5 k-mesh, 1 step): 8 to 10 s each on 16 vCPUs (AMD EPYC).", "r²SCAN single point for the elastic constants, 4 runs (2 atoms): from 3 s (5×5×5 k-mesh) to 5 s (7×7×7 k-mesh) on 4 vCPUs (Intel Xeon), summing to 14 s.", "Together these used 6.4 vCPU-minutes."]}}